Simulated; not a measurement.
{"formula": "YSc5Pt6", "space_group": "Cmmm", "property": "optical response and colour of a metal", "method": {"name": "r²SCAN", "program": "dft", "known_error": "In our tests on 21 metals, its reflectance near 633 nm missed the measured one by 4 percentage points in the median, but by 19 to 28 in copper, TiN and AuAl₂, and in an earlier test by 38 in VN."}, "notes": ["The spectrum is that of independent particles, without local fields or spin–orbit coupling. The free electrons' damping isn't calculated, but taken as 0.1 eV. The transitions between bands are smeared by 0.1 eV, and their lifetimes, which would smooth peaks and dips, are left out.", "A reflectance is a flat surface's at normal incidence, and the colour is that of its mirror reflection in daylight. They and ε are means over polarisations. The film is free-standing and has that mean ε, and the sunlight is AM1.5G. The sphere is far smaller than the wavelength, and a value for a range is a mean over photon energy. The dip is the lowest clear local minimum from 390 to 750 nm, and its place is only rough.", "The lowest plasmon is taken as the first energy at which ε₁ rises through zero with an ε₂ under 2, or under 5 if that zero is sharp. The strongest peak of energy loss can lie far higher. Over 8 eV ε₁ often grazes zero, so the plasmon can be many eV wide, and another zero could have counted. Its energy hasn't been tested against measurement."], "values": {"unscreened_plasma_energy_of_free_electrons_eV": 6.49, "least_unscreened_plasma_energy_over_polarisations_eV": 6.36, "polarisation_of_plasmon_and_onset": "none, as they are those of the mean ε", "lowest_plasmon_eV": 12.01, "interband_onset_eV": null, "reflectance_percent": {"450 nm": 21, "550 nm": 55, "633 nm": 59, "650 nm": 61}, "permittivity_at_633_nm": {"ε1": -5.9, "ε2": 8.2}, "dip_in_reflectance": {"wavelength_nm": 420, "reflectance_percent": 16}, "interband_ε2": {"0.5 eV": 20, "0.75 eV": 7.0, "1 eV": 7.1, "1.25 eV": 14, "1.5 eV": 8.8, "2 eV": 7.8, "3 eV": 3.1, "5 eV": 18}, "plasmonic_quality_−ε1/ε2_at_633_nm": 0.72, "colour_CIELAB": {"L*": 78, "a*": -6, "b*": 35, "C*": 36}, "sunlight_absorbed_by_an_opaque_piece_percent": 35, "daylight_through_a_10_nm_film_percent": 51, "width_of_hyperbolic_range_eV": 0.0, "absorption_of_a_small_sphere_in_water_um2_per_um3": {"400 to 700 nm": 32, "700 to 1350 nm": 5.7}, "mean_interband_ε2_from_800_to_2500_nm": 10}, "structure": {"cell": {"a": 4.684, "b": 14.135, "c": 6.636}, "sites": [["Y", "2a", 0, 0, 0], ["Sc", "2d", 0, 0, 0.5], ["Sc", "4i", 0, 0.3317, 0], ["Sc", "4j", 0, 0.3339, 0.5], ["Pt", "4l", 0, 0.5, 0.267], ["Pt", "8n", 0, 0.1732, 0.2539]], "relaxed_in": "r²SCAN", "starting_structure": "a calculated one from the Alexandria database"}, "ground_state": {"method": "r²SCAN", "program": "dft", "energy_above_hull_meV_per_atom": 42, "magnetic_order": "none"}, "notes_on_the_results": {"notes": ["The free electrons' plasma energy is 6.49 eV (6.6 along a, 6.4 along b and 6.5 along c). The mean ε₁ first rises through zero at 2.70 eV, but with an ε₂ of 3.5 that is too damped to count as a plasmon. With such a loss a zero counts only if its width is under a fifth of its energy, and this one's width is 0.58 eV. The lowest zero that is sharp, or has little loss, is the plasmon at 12.01 eV. By axis, the lowest plasmons are: none under 8 eV (a zero at 2.69 eV is too damped) along a, 2.69 eV along b and none under 8 eV (a zero at 2.70 eV is too damped) along c.", "Up to 8 eV, the mean ε₂ of the transitions between bands has local peaks of 14 at 1.3 eV and 19 at 4.8 eV. It is already over 1 at 0.3 eV, the lowest energy that is looked at, so no onset is given. A clear window, in which it stays under 1 just above the plasmon, is looked for only where the plasmon lies under 5 eV.", "Between 0.5 and 5 eV, a small sphere of it in water absorbs with its most prominent peak at 2.54 eV, where its cross-section for each volume is 54 μm² per μm³ and ε is −2.0 + 4.1i for the polarisation that absorbs most. The sphere's plasmon needs ε₁ near −3.5 and a small ε₂."]}, "run_times": {"this_property": ["r²SCAN single point with independent-particle optics (12 atoms, 270 k-points, 135-point k-mesh for the optics, 216 bands, k·p interpolation between the k-points): 3.3 min on 4 vCPUs (AMD EPYC)."]}}